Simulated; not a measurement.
{"material": "amorphous TiO₂", "defect": "P in place of Ti", "method": "These results are calculated by density functional theory, in the hybrid HSE06 unless a key names another functional. The film is modelled by 6 periodic cells, with no surface, which were chosen from 8 for a low energy and a wide gap. First the learned potential PET-MAD-S 1.6 quenched them from the melt at about 50 K/ps, with springs to keep hot anions from pairing. r²SCAN then aged each by keeping whichever of over 100 local disturbances lowered it, and r²SCAN+rVV10 relaxed it to zero stress. Plain r²SCAN then relaxed its atoms once more. Each site is a random Ti atom of a cell. The film only relaxes about the defect, and isn't melted or annealed with it, so an impurity that was there during growth may be bonded otherwise. Our plane-wave PAW DFT code relaxed each charge at fixed volume and spin, first in r²SCAN (500 eV) from distorted starts and from the neighbouring charges' structures, and then in HSE06 (450 eV) from the best of those, at Γ. Spin–orbit coupling and zero-point motion are left out. Charged cells have Kumagai and Oba's correction, and vertical levels that of Gake et al., both in our own code, with the film's dielectric constants from perturbation theory in r²SCAN, at Γ in one to three of its cells. A carrier that is trapped away from the defect gets a point charge of its own, even in a neutral cell. Where such a neutral has one pair and no spin, the defect's point charge is shifted by the dipole of the ions' moves. With a distant carrier the correction is rough, and can be off by more than the error stated below.", "known_error": "In our tests, mostly on vacancies, H and main-group guests in oxides and nitrides, a site's thermodynamic level in HSE06 moved by 0.05 eV in VASP at the same structures (root mean square), by 0.2 in a cell four times as large, and by 0.2 with 60% more starts, which moved a mean of six sites by 0.1. Most hardly moved, and a few by 1 eV or more. Those starts moved HSE06's vertical levels by 0.4 eV, and formation energies in both HSE06 and r²SCAN by 0.2, apart from two sites in Si₃N₄. Where we compared them, HSE06's gaps of such cells lay from about 1.5 eV under measured ones (SiO₂ and AlN) to about 1 over (Nb₂O₅), so whether a level near an edge is in a real film's gap isn't settled.", "check_against_measurements": "In HSE06, eleven vertical levels in amorphous oxides were 0.9 eV from measured absorption, photoemission and detrapping energies (root mean square), which misses our bar of 0.6, though an absorption also has the attraction that these leave out. The error in a change was 1.2 eV, against 2.1 for predicting none. HSE06's thermodynamic levels in two silicate glasses failed against redox potentials in melts: under 80% of pairs were in order, and changes were worse than predicting none. A melt compensates each charge and these cells don't, and the errors follow the defect's charge, by about 1 eV for each unit.", "definitions": "A level is the Fermi level at which two relaxed charges are equal in energy, whatever barrier lies between them. A vertical level keeps the atoms of its first charge, and has no attraction between electron and hole. Each method's edges are its own highest filled and lowest empty levels of the same cell with nothing added. They can be tail states, and they and the film's own traps can lie on the miscoordinated atoms that a fast quench leaves. U is the level at which a charge gains an electron less that at which it loses one. It is given only at sites where every carrier is on or beside the defect, and the spin on the P changes in both steps with no bond between anions made or broken, so its mean needn't be the difference of the mean levels. A carrier counts as spread if under about half of it lies in a sphere of 15 atoms' volume. So small a cell can't hold a shallow, hydrogen-like state. A state with no unpaired electron is spin-restricted. Each method has its own state of each charge, which is the lowest that it found before any correction, except that one with a spread carrier has to be 0.7 eV lower to count, and one with a carrier trapped elsewhere 0.5 eV. Charges that weren't tried can be lower, as the film itself can trap further carriers. A bond is any contact within 0.45 Å of the covalent radii's sum that no third atom bridges at over 80°. But two cations, or two anions, that have two N or O neighbours in common count as bonded only if they share a filled orbital near the gap. Formation energies have the Fermi level at the method's own valence edge, and exchange atoms with black P and ω-Ti. They leave out what the glass itself gained, where undoing the defect shows a gain. If the P held all the change, its formal valence would be the charge plus 4.", "charges_tried": ["+1", "0", "−1"], "sites": 6, "levels": [{"charges": "+1/0", "above_valence_edge_in_hse06_ev": {"mean": 3.44, "standard_deviation": 0.1, "sites": 6}, "below_conduction_edge_in_hse06_ev": {"mean": 0.8, "standard_deviation": 0.12, "sites": 6}, "above_valence_edge_by_site_in_hse06_ev": [3.35, 3.54, 3.34, 3.37, 3.52, 3.53], "above_valence_edge_in_r2scan_ev": {"mean": 2.79, "standard_deviation": 0.05, "sites": 6}, "notes_on_hse06": ["At all 6 sites a carrier lies mainly on the film's atoms beyond the defect's first neighbours at charge 0, in a trap that the film has anyway or that the defect made."]}, {"charges": "0/−1", "above_valence_edge_in_hse06_ev": {"mean": 3.58, "standard_deviation": 0.18, "sites": 6}, "below_conduction_edge_in_hse06_ev": {"mean": 0.66, "standard_deviation": 0.17, "sites": 6}, "above_valence_edge_by_site_in_hse06_ev": [3.42, 3.71, 3.77, 3.46, 3.74, 3.35], "above_valence_edge_in_r2scan_ev": {"mean": 2.96, "standard_deviation": 0.08, "sites": 6}, "notes_on_hse06": ["At all 6 sites a carrier lies mainly on the film's atoms beyond the defect's first neighbours at charge 0 and −1, in a trap that the film has anyway or that the defect made."]}, {"charges": "+1/−1", "above_valence_edge_in_hse06_ev": {"mean": 3.51, "standard_deviation": 0.11, "sites": 6}, "below_conduction_edge_in_hse06_ev": {"mean": 0.73, "standard_deviation": 0.11, "sites": 6}, "above_valence_edge_by_site_in_hse06_ev": [3.39, 3.63, 3.56, 3.42, 3.63, 3.44], "above_valence_edge_in_r2scan_ev": {"mean": 2.87, "standard_deviation": 0.05, "sites": 6}, "notes_on_hse06": ["At all 6 sites a carrier lies mainly on the film's atoms beyond the defect's first neighbours at charge −1, in a trap that the film has anyway or that the defect made."]}], "states_in_hse06": [{"charge": "+1", "sites_where_it_is_the_lowest_of_the_charges_tried_somewhere_in_the_gap": 6, "sites_by_unpaired_electrons": {"0": 6}, "bonds_of_the_added_P": {"O": {"mean_number": 4.0, "mean_length_angstrom": 1.54}}, "formation_energy_in_r2scan_ev": {"mean": 0.94, "standard_deviation": 0.45, "sites": 6}}, {"charge": "0", "sites_by_where_its_carriers_lie": {"some trapped elsewhere in the film": 6}, "sites_where_it_is_the_lowest_of_the_charges_tried_somewhere_in_the_gap": 5, "sites_by_unpaired_electrons": {"1": 6}, "sites_by_element_with_most_spin": {"Ti": 6}, "spin_on_the_added_P_where_the_state_has_unpaired_electrons": {"mean": 0.0, "standard_deviation": 0.0, "sites": 6}, "bonds_of_the_added_P": {"O": {"mean_number": 4.0, "mean_length_angstrom": 1.54}}, "formation_energy_in_r2scan_ev": {"mean": 3.72, "standard_deviation": 0.47, "sites": 6}}, {"charge": "−1", "sites_by_where_its_carriers_lie": {"some trapped elsewhere in the film": 6}, "sites_where_it_is_the_lowest_of_the_charges_tried_somewhere_in_the_gap": 6, "sites_by_unpaired_electrons": {"2": 6}, "sites_by_element_with_most_spin": {"Ti": 6}, "spin_on_the_added_P_where_the_state_has_unpaired_electrons": {"mean": 0.0, "standard_deviation": 0.0, "sites": 6}, "bonds_of_the_added_P": {"O": {"mean_number": 4.0, "mean_length_angstrom": 1.54}}, "formation_energy_in_r2scan_ev": {"mean": 6.68, "standard_deviation": 0.51, "sites": 6}}], "film": {"cells": 6, "atoms_in_a_cell": {"O": 72, "Ti": 36}, "atoms_of_all_its_cells_by_number_of_bonds_in_r2scan": {"O": {"2": 92, "3": 292, "4": 48}, "Ti": {"4": 3, "5": 57, "6": 137, "7": 19}}, "density_in_r2scan_rvv10_g_per_cm3": 3.85, "static_dielectric_constant_in_r2scan": 33.0, "electronic_dielectric_constant_in_r2scan": 5.6, "gap_in_hse06_ev": 4.24, "gap_in_r2scan_ev": 2.98, "cells_found_to_trap_one_hole_stably_with_nothing_added_in_hse06": "6 of 6", "level_of_that_hole_above_valence_edge_in_hse06_ev": {"mean": 1.12, "standard_deviation": 0.08, "sites": 6}, "cells_found_to_trap_one_electron_stably_with_nothing_added_in_hse06": "6 of 6", "level_of_that_electron_above_valence_edge_in_hse06_ev": {"mean": 3.54, "standard_deviation": 0.08, "sites": 6}}, "run_times": ["a batch of r²SCAN relaxations in our DFT code, 87 runs (108 atoms): 12 to 1,169 s each on 16 vCPUs (AMD EPYC).", "a batch of HSE06 relaxations in our DFT code, 42 runs (108 atoms): 41 to 739 s each on 16 vCPUs (AMD EPYC).", "a further HSE06 relaxation in our DFT code, 2 runs (108 atoms): 272 to 321 s each on 16 vCPUs (Intel Xeon).", "a further r²SCAN relaxation in our DFT code (108 atoms): 36 s on 16 vCPUs (Intel Xeon)."]}